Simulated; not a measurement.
{"formula": "Li4Ir2ZnGe", "space_group": "P-4m2", "property": "band gap", "method": {"name": "HSE06, without phonons or spin–orbit coupling", "program": "dft", "known_error": "In our tests HSE06 closed several narrow gaps, of up to 0.3 eV, and an optical one of 0.75 eV. A zero can also be false where the real crystal has a lower symmetry."}, "structure": {"cell": {"a": 4.206, "c": 5.887}, "sites": [["Li", "1a", 0, 0, 0], ["Li", "1c", 0.5, 0.5, 0.5], ["Li", "2g", 0, 0.5, 0.2446], ["Ir", "2g", 0, 0.5, 0.7348], ["Zn", "1b", 0.5, 0.5, 0], ["Ge", "1d", 0, 0, 0.5]], "relaxed_in": "r²SCAN", "starting_structure": "a calculated one from the Open Quantum Materials Database"}, "values": {"band_gap_eV": 0.0, "band_gap_with_spin_orbit_eV": null}, "ground_state": {"method": "r²SCAN", "program": "dft", "energy_above_hull_meV_per_atom": 57, "band_gap_eV": 0.0, "band_gap_with_spin_orbit_eV": 0.0, "magnetic_order": "none"}, "notes_on_the_results": {"notes": ["HSE06 with spin–orbit coupling wasn't run, since so plain a metal would have no gap with it either."]}, "run_times": {"this_property": ["HSE06 single point with band energies (8 atoms, 245 k-points, bands at 6 k-points): 25 s on 16 vCPUs (Intel Xeon)."]}}